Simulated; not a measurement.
{"formula": "TiTa5W4", "space_group": "P4/mmm", "property": "orbital make-up of the electronic states", "method": {"name": "r²SCAN, with Löwdin's projections of the states", "program": "our DFT code", "known_error": "In our tests on 61 crystals, our DFT code and VASP agreed within 0.05 eV on a centre and 1 point on a share nine times in ten, but another choice of orbitals often changes a share by 10 to 60% of itself, and typically moves a centre by 0.1 eV, or by 0.3 for an early metal's d and 0.7 for a metal's p."}, "notes": ["Our DFT code projects the states on free atoms' orbitals, made orthogonal by Löwdin's method, and our own script averages over energy, so counts and shares are approximate.", "A shell's centre is the mean energy of the middle 80% of its filled states, over all its element's atoms, and its marks are the means around their 10% and 90% points. Its count includes its share of the bonds, so a formally empty shell has one too.", "Energies are from the Fermi level, and states are counted down to −17 eV. A shell may have gaps between its marks, so its centre is a mean and needn't be a level. Weight in a distant band can pull a mark far out, and the centre too.", "Densities of states are of both spins, and are converged to about 5%, except beside narrow peaks and in dips. Those at the Fermi level are averaged over about 0.1 eV, so beside a steep edge they take in its tail.", "The rest of the states lies in shells that aren't named, such as most elements' outer s, or in no orbital, as between the atoms. Most metals' empty p shells aren't projected on, so their neighbours' counts and shares take in part of that weight.", "These states are calculated without spin–orbit coupling, which would split Ta 5d and W 5d."], "caution": "The crystal's structure or ground state is in some doubt; see the notes after the results.", "structure": {"cell": {"a": 3.237, "c": 16.199}, "sites": [["Ti", "1a", 0, 0, 0], ["Ta", "1d", 0.5, 0.5, 0.5], ["Ta", "2h", 0.5, 0.5, 0.1052], ["Ta", "2h", 0.5, 0.5, 0.3015], ["W", "2g", 0, 0, 0.2008], ["W", "2g", 0, 0, 0.4008]], "relaxed_in": "r²SCAN", "starting_structure": "a calculated one from the Alexandria database"}, "values": {"filled_shells": {"Ti 3d": {"electrons_per_atom": 2.9, "centre_eV": -1.15, "lower_mark_eV": -3.2, "upper_mark_eV": -0.2}, "Ta 5d": {"electrons_per_atom": 4.0, "centre_eV": -2.03, "lower_mark_eV": -4.2, "upper_mark_eV": -0.5}, "W 5d": {"electrons_per_atom": 5.0, "centre_eV": -2.05, "lower_mark_eV": -4.1, "upper_mark_eV": -0.5}}, "states_at_the_fermi_level_per_eV_per_atom": 0.9, "mean_states_per_eV_per_atom_in_ranges_from_the_fermi_level": {"−1.5 to 0 eV": 1.3, "−0.3 to 0 eV": 1.1, "0 to 0.3 eV": 0.74, "0 to 1.5 eV": 0.46}, "shares_at_the_fermi_level_percent": {"Ta 5d": 36, "W 5d": 35, "Ti 3d": 13, "the rest": 16}, "states_at_the_fermi_level_per_eV_per_atom_of_its_element": {"Ti 3d": 1.21, "Ta 5d": 0.65, "W 5d": 0.78}}, "ground_state": {"method": "r²SCAN", "program": "our DFT code", "energy_above_hull_meV_per_atom": 33, "magnetic_order": "antiferromagnetic"}, "notes_on_the_results": {"notes": ["Within 1.5 eV of the Fermi level the density of states, per eV and atom and averaged over about 0.1 eV, is highest (1.62) at −0.70 eV. It stays above half of that from −2.28 to +0.08 eV, which reaches beyond those 1.5 eV. Within 1.5 eV of the Fermi level it is lowest (0.24) at +1.05 eV.", "The remaining notes are on the crystal's structure and ground state.", "Only some starts reach its moments, and DFT often gives such a metal moments that the real one lacks, so this one's may not be real."]}, "run_times": {"this_property": ["Our DFT code, r²SCAN single point with density of states (40 atoms, 8×8×8 k-mesh, 15×15×15 k-mesh for the density of states, spin-polarised): 40 min on 16 vCPUs (AMD EPYC)."]}}